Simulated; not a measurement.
{"formula": "IrVI6", "space_group": "P-31m", "property": "Mössbauer parameters", "of": {"nucleus": "193Ir"}, "method": {"name": "r²SCAN+rVV10", "program": "dft", "known_error": "These runs use the DFT code's usual PAW data, as the ground state did."}, "notes": ["The hyperfine field rests on the calculated magnetic order, leaves out its orbital and dipolar parts, which can be as large, and isn't given as a value. It has hardly been tested at this nucleus, and may be several times off.", "Spin–orbit coupling is left out, which can move the gradients at and beside Ir and I. In our tests it moved some heavy elements' by next to nothing, and Bi's in Bi₂Se₃ by over half.", "The gradients are those of the magnetic state, whose order, uneven filling of the orbitals or slight distortion can give a site a gradient or an asymmetry that the structure's symmetry forbids.", "The remaining notes are on the crystal's structure and ground state.", "In our tests on five chlorides and bromides, the gap in r²SCAN with a U was up to 1.5 eV too narrow.", "r²SCAN+U+rVV10 can choose the wrong magnetic order, or give one to a crystal that really has none."], "caution": "The crystal's structure or ground state is in some doubt; see the notes after the results.", "structure": {"cell": {"a": 7.057, "c": 6.407}, "sites": [["Ir", "1a", 0, 0, 0], ["V", "1b", 0, 0, 0.5], ["I", "6k", 0.3119, 0, 0.2408]], "relaxed_in": "r²SCAN+U+rVV10 (U = 1 eV on V)", "starting_structure": "a calculated one, made by putting other elements into a structure from the Materials Project or the Crystallography Open Database and relaxing it with the learned potential PET-OMat"}, "values": {"sites": {"Ir": {"isomer_shift_mm_per_s": -1.74, "quadrupole_splitting_mm_per_s": 0.92, "Vzz_1e21_V_per_m2": 5.95, "asymmetry": 0.01, "Vzz_axis": "along c", "contact_hyperfine_field_T": null}}}, "ground_state": {"method": "r²SCAN+U+rVV10", "program": "dft", "energy_above_hull_meV_per_atom": 34, "magnetic_order": "antiferromagnetic", "kind_of_order_is_decided_in_this_method": false}, "notes_on_the_results": {"notes": ["The parameters are for atoms at rest. Velocities are for the γ ray of 73 keV. They are calculated without the U, on the structure and in the magnetic order that r²SCAN+U+rVV10 gave. The splitting has the sign of eQVzz, for the ground level's tabulated quadrupole moment Q of +751 mb (Stone, IAEA, INDC(NDS)-0833, 2021).", "At Ir the calculation gives a contact hyperfine field of size 2.1 T.", "By Löwdin's projections in the DFT code, Ir's d orbitals hold 8.00 electrons, and dxy + dx²−y² − (dxz + dyz)/2 − dz² is +0.05, with z along the axis of Vzz. These counts move charge from anions to cations, so they compare only between sites with like neighbours, and to about 0.03 electron. A positive imbalance makes Vzz more positive, but uneven p orbitals, which aren't counted, often outweigh it.", "The isomer shift is against Ir metal, from the density at the nucleus by a straight line that is fitted to the measured shifts of 7 sites. So few sites make the known error itself unsure, and five of them are complex ions, which we calculated in salts of our own choice.", "The remaining notes are on the crystal's structure and ground state.", "The magnetic order is undecided, since the lowest states are too close to rank with confidence.", "The gap depends on the order: in r²SCAN+U+rVV10 and on the same k-points, another state, with a net moment of 2.0 μB per formula unit, has a gap that is 0.10 eV narrower.", "The electrons with a U may settle in several states, and this is the lowest that a search found in this cell."]}, "run_times": {"this_property": ["r²SCAN+rVV10 single point with electric field gradients (16 atoms, 72 k-points, spin-polarised): 46 s on 16 vCPUs (Intel Xeon).", "r²SCAN+rVV10 single point (16 atoms, 16 k-points, spin-polarised): 2.9 min on 4 vCPUs (Intel Xeon).", "r²SCAN+rVV10 single point, 2 runs (16 atoms, 72 k-points, spin-polarised): 94 s to 2.0 min each on 16 vCPUs (Intel Xeon).", "Together these used 81 vCPU-minutes."]}}